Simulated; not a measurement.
{"formula": "LiIO3", "space_group": "P6_3", "property": "the electronic and static permittivities, Born charges and optical vibrations at Γ", "method": {"name": "the dielectric response, starting from the crystal as relaxed in r²SCAN0", "program": "our DFT code", "run_in": "r²SCAN0", "as_run": ["Our DFT code calculated the response to a field and the vibrations at Γ by perturbation theory in r²SCAN0, for the relaxed crystal. The force constants come from a coarser k-mesh than usual, and are corrected by the change that r²SCAN shows between the two."], "by_quantity": ["birefringence: r²SCAN0, of the electrons alone, at long wavelengths; in size", "refractive index: r²SCAN0, of the electrons alone, at long wavelengths"], "in_general": "Perturbation theory gives the electronic permittivity and, except in most magnets, the Born charges. Where it can't take the ground state's functional, another stands in. Harmonic vibrations give the ions' part. Against measurements, r²SCAN's electronic permittivity was typically 5% off (HSE06's 2%), at worst 31% high or 66% low, and the top frequency 3%. Across 120 crystals, r²SCAN's static permittivity was typically 4% off below 20, and 21% above. Our DFT code gives the electrons' response and force constants. A repeat uses VASP. Our own scripts take slopes where runs give only forces or Berry phases, impose symmetry and sum rules, find the modes, and apply Gonze and Lee's formulas."}, "notes": ["Our DFT code calculated the response to a field and the vibrations at Γ by perturbation theory in r²SCAN0, for the relaxed crystal. The force constants come from a coarser k-mesh than usual, and are corrected by the change that r²SCAN shows between the two."], "values": {"electronic_permittivity": 3.13, "static_permittivity": 7.0, "refractive_index": 1.768, "birefringence": 0.122, "lowest_optical_vibration_at_Γ_in_cm⁻¹": 97, "highest_vibration_at_Γ_without_the_longitudinal_shift_in_cm⁻¹": 872, "highest_vibration_at_Γ_with_the_longitudinal_shift_in_cm⁻¹": 893}, "structure": {"cell": {"a": 5.449, "c": 5.092}, "sites": [["Li", "2a", 0, 0, 0], ["I", "2b", "1/3", "2/3", 0.0712], ["O", "6c", 0.1007, 0.758, 0.2374]], "relaxed_in": "r²SCAN0", "starting_structure": "a measured one from the Crystallography Open Database"}, "notes_on_the_results": {"notes": ["Electronic permittivity ε∞, with the ions held: 3.27 in the plane of a and b and 2.84 along c, with a mean of 3.13. Well below the gap and above the vibrations, the mean gives a refractive index of 1.768, and the birefringence is 0.122, with the lower index for a field along c.", "Born charges in e, as means over directions: Li +1.31 (principal values +1.08, +1.42 and +1.42), I +3.40 (principal values +2.91, +3.64 and +3.64), O −1.57 (principal values −2.43, −1.32 and −0.96). For a shift and a field along c they are +1.08, +2.91 and −1.33.", "Static permittivity, with the ions free and the cell held: 7.60 in the plane of a and b and 5.85 along c, with a mean of 7.02. Of the 3.89 that the ions add to the mean, 1.57 comes from the vibration at 345 cm⁻¹ (kinetic energy 76% O and 20% Li), 0.66 from that at 379 cm⁻¹ (76% O, 14% I and 10% Li) and 0.58 from that at 355 cm⁻¹ (75% Li and 19% O). The lowest vibration that adds 0.1 or more is at 181 cm⁻¹ (92% O), and adds 0.35. The polar vibrations' mean frequency, weighted by what each adds and taken over inverse squares, is 316 cm⁻¹. That leaves out those under 181 cm⁻¹, which together add only 0.06.", "Optical vibrations at Γ, without the longitudinal shift, run from 97 to 872 cm⁻¹, and number 27. The lowest one's kinetic energy is 69% I and 27% O, and the highest one's 93% O. With the field that a long polar wave brings, the highest frequency in any direction is 893 cm⁻¹, and that vibration's kinetic energy is 86% O and 13% I."]}, "run_times": {"this_calculation": ["Our DFT code, r²SCAN0 DFPT Γ-point phonons with their ground state (10 atoms, 36 k-points): 3.8 min on 16 vCPUs (AMD EPYC).", "Our DFT code, r²SCAN DFPT Γ-point phonons with their ground state (10 atoms, 36 k-points): 87 s on 4 vCPUs (Intel Xeon).", "Our DFT code, r²SCAN DFPT Γ-point phonons with their ground state (10 atoms, 5×5×5 k-mesh): 79 s on 16 vCPUs (AMD EPYC).", "Our DFT code, r²SCAN0 single point (10 atoms, 3×3×3 k-mesh): 27 s on 16 vCPUs (AMD EPYC).", "Our DFT code, r²SCAN0 DFPT permittivity and Born charges with their ground state (10 atoms, 3×3×3 k-mesh): 1.8 min on 16 vCPUs (AMD EPYC).", "Together these used 2.1 vCPU-hours."]}}